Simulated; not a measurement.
{"formula": "MgGa2SnAs4", "space_group": "I-42m", "property": "point defect", "of": {"defect": "As vacancy"}, "method": {"name": "HSE06 supercell at one k-point, with the atoms held where r²SCAN+rVV10 left them after a search in PBEsol, and corrected for its size", "program": "VASP 6.6.1, with our DFT code for the band gap and the permittivities, our DFT code for the step to the valence-band top, and pydefect 0.10.1 for the correction", "known_error": "Seven anion vacancies' levels were 0.5 eV from measured ones on average. Any check of this hybrid's levels against measurement, here or in the notes, used r²SCAN's step from the supercell's highest filled level to the valence-band top. None was repeated with the hybrid's own step, which is used here. That step is calculated in our DFT code, and is taken to be the same in VASP."}, "notes": ["Charges from +3 to −3 were calculated, in a supercell of 48 atoms whose images lie 10.9 Å apart. There, at one mean-value k-point, away from Γ, VASP relaxed 19 defect structures with PBEsol, and then, with r²SCAN+rVV10, the best at each charge that the defect held. A relaxation stops, often at its first step in the second functional, once it is predicted to gain under 4 meV more in the first or 8 meV in the second, and that gain is counted. One that runs out of steps may have up to 50 meV left. The size correction (after Kumagai and Oba) uses a static permittivity of 13.2 to 13.4 by axis.", "The remaining notes are on the crystal's structure and ground state.", "With spin–orbit coupling a gap in r²SCAN+rVV10 is usually too narrow, so it needn't be nearer the real one than the gap without."], "caution": "The crystal's structure or ground state is in some doubt; see the notes after the results.", "values": {"host_band_gap_eV": 1.17, "stable_charges": [1, -1], "further_charges_may_be_stable": true, "transition_levels": [{"charges": "+1/-1", "above_valence_band_eV": 0.99, "below_conduction_band_eV": 0.17}]}, "structure": {"cell": {"a": 5.819, "c": 11.735}, "sites": [["Mg", "2a", 0, 0, 0], ["Ga", "4d", 0, 0.5, 0.25], ["Sn", "2b", 0, 0, 0.5], ["As", "8i", 0.2471, 0.2471, 0.1333]], "relaxed_in": "r²SCAN+rVV10", "starting_structure": "a calculated one from the Alexandria database"}, "ground_state": {"method": "r²SCAN+rVV10", "program": "our DFT code", "energy_above_hull_meV_per_atom": 24, "magnetic_order": "none"}, "notes_on_the_results": {"notes": ["VASP then ran HSE06 on four of the defect's structures and on the perfect cell, with the atoms held. Those are the states that were stable in r²SCAN or might become so, and the hybrid hasn't tested any other charge. The valence-band top is the perfect cell's highest level, moved by HSE06's own step from its k-point to the true top, and the gap of 1.2 eV is HSE06's by our DFT code. These values leave out spin–orbit coupling, which narrows the ground state's gap by 0.10 eV. The step from the perfect cell's highest filled level to the valence-band top is 0.43 eV, by two HSE06 runs in our DFT code on r²SCAN+rVV10's structures: the perfect supercell at its one k-point, and the crystal's own cell on a k-mesh. Having only one k-point shifts that level, usually downwards through the exact exchange, and counting the step from it cancels that error.", "As the Fermi level rises through the gap, the defect's charge goes from +1 to −1. (+1/−1) lies 0.99 eV above the valence-band top and 0.17 eV below the conduction-band bottom. It takes more than one electron at once, but there the charge 0 lies 0.01 eV higher, so near that a negative U isn't shown.", "Counting from the valence-band top, the study from r²SCAN+rVV10's energies, in the same gap, has (+1/0) at 0.86 eV; (0/−1) at 0.91 eV.", "At a charge of +1, its 2 nearest Ga (at first 2.47 Å away) move about 0.55 Å outwards, its nearest Mg (at first 2.57 Å away) moves about 0.35 Å inwards, and its nearest Sn (at first 2.60 Å away) moves about 0.5 Å inwards. At a charge of −1, its 2 nearest Ga (at first 2.47 Å away) move about 0.25 Å inwards, its nearest Mg (at first 2.57 Å away) moves about 0.65 Å inwards, and its nearest Sn (at first 2.60 Å away) moves about 0.3 Å inwards.", "The remaining notes are on the crystal's structure and ground state.", "At its size, the gap in r²SCAN+rVV10 is typically 20 to 40% too narrow, by our tests, and can be under half the real one."]}, "run_times": {"this_property": ["Our DFT code, r²SCAN single point, 2 runs (8 atoms): 5 s (75 k-points) and 13 s (200 k-points) on 4 vCPUs (Intel Xeon).", "Our DFT code, r²SCAN single point with band energies, 3 runs (8 atoms): from 6 s (5×5×5 k-mesh, bands at 4 k-points) to 12 s (147 k-points, bands at 70 k-points) on 4 vCPUs, summing to 28 s.", "Our DFT code, HSE06 single point with band energies (8 atoms, 75 k-points, bands at 1 k-point): 58 s on 16 vCPUs (Intel Xeon).", "Our DFT code, r²SCAN DFPT Γ-point phonons, permittivity and Born charges with their ground state (8 atoms, 147 k-points, further k-points of its own for the field's response): 62 s on 16 vCPUs (AMD EPYC).", "pydefect, finite-size charge corrections, 25 runs: 2 to 3 s each on 4 vCPUs, summing to 59 s.", "Our DFT code, HSE06 single point of the perfect supercell for the step to the valence-band top (48 atoms, 1 k-point): 25 s on 16 vCPUs (Intel Xeon).", "Our DFT code, HSE06 single point with band edges for the step to the valence-band top (8 atoms, 125 k-points): 25 s on 16 vCPUs (Intel Xeon).", "Its runs, timed or not, include those on the perfect crystal, and the semilocal search for the defect's structures."]}}